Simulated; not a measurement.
{"formula": "YPdSn", "space_group": "P-62m", "property": "surface energy and work function", "of": {"face": "(1 0 -1 0)", "termination": "half a plane of YPdSn, with Sn at 1.67 Å beneath it as cut"}, "method": {"name": "r²SCAN on a slab", "program": "dft", "known_error": "In our r²SCAN tests, work functions were 0.2 eV too low on average and up to 0.7 (37 faces of 16 crystals), and five elements' mean surface energies within 21% of measurement; compounds' are untested."}, "notes": ["The surface stress is rough: in our test on one face of a metal, it went from 0.8 to 1.9 N/m with the mesh and the thickness.", "The cut leaves half of one plane on each side, and a face that ends in a whole plane can have very different values.", "The cut breaks 13.3 Y–Pd (3.03 to 3.05 Å), 13.3 Y–Sn (3.34 Å), 10.0 Pd–Sn (2.78 to 2.83 Å) and 6.6 Sn–Sn (3.34 Å) bonds per nm², for the two new faces together.", "The slab is bare and stoichiometric. A learned potential (PET-OMat) chose its cut and starting positions, from which r²SCAN relaxed it. A reconstruction may have been missed, and no other thickness was tried.", "The values leave out spin–orbit coupling."], "caution": "The crystal's structure or ground state is in some doubt; see the notes after the results.", "structure": {"cell": {"a": 7.493, "c": 4.02}, "sites": [["Y", "3f", 0.4072, 0, 0], ["Pd", "1a", 0, 0, 0], ["Pd", "2d", "1/3", "2/3", 0.5], ["Sn", "3g", 0.7427, 0, 0.5]], "relaxed_in": "r²SCAN", "starting_structure": "a calculated one from the Materials Cloud three-dimensional crystals database, as copied in the data set Massive Atomic Diversity", "slab": {"atoms": 36, "thickness_A": 13.0, "surface_cell": {"a": 4.02, "b": 14.99, "gamma": 90.0}}}, "values": {"surface_energy_J_per_m2": 1.27, "work_function_eV": 3.97, "tensile_surface_stress_averaged_over_directions_N_per_m": 1.3, "outer_atoms_move_out_from_slab_middle_A": {"Pd": -0.24, "Y": -0.26, "Sn": 0.16}}, "ground_state": {"method": "r²SCAN", "program": "dft", "energy_above_hull_meV_per_atom": 5, "magnetic_order": "none"}, "notes_on_the_results": {"notes": ["Another cut of this face gives 1.26 J/m², as the mean of its two sides.", "The remaining notes are on the crystal's structure and ground state.", "The crystal lies 5 meV per atom above another structure of this formula, one from the Materials Project in space group Pnma."]}, "run_times": {"this_property": ["The learned potential PET-OMat, first guess at the structure, which DFT may not use (9 atoms): 9 s on 4 vCPUs (AMD EPYC).", "The learned potential PET-OMat, screening and relaxations of candidate slabs, 3 runs (at most 112 atoms): from 21 s (1 face) to 2.8 min (11 faces) on 16 vCPUs (AMD EPYC), summing to 4.0 min.", "r²SCAN relaxation in a fixed cell, 4 runs (cell with vacuum, 5 steps): from 30 s (27 atoms, 25 k-points) to 80 s (36 atoms, 25 k-points) on 16 vCPUs (AMD EPYC), summing to 3.4 min.", "r²SCAN single point, 5 runs: from 29 s (27 atoms, 64 k-points, cell with vacuum) to 74 s (36 atoms, 56 k-points, cell with vacuum) on 16 vCPUs (AMD EPYC), summing to 4.7 min.", "r²SCAN single point, 3 runs (9 atoms): from 42 s (1,088 k-points) to 2.3 min (1,176 k-points) on 4 vCPUs (AMD EPYC), summing to 5.1 min.", "Together these used 3.6 vCPU-hours.", "These runs were for 4 cuts of its faces together."]}}